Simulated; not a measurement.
{"material": "amorphous SiO₂/largely crystalline HfO₂ with an oxide layer of 75% Sr and 25% Te", "family": "dipole layers between amorphous silica and largely crystalline hafnia", "design": {"dopant": "Te", "codopant": "Sr", "share": 75}, "added_cations_1e14_per_cm2": {"Sr": 5.44, "Te": 1.81}, "method": "Learned potentials made this structure. NEP89 quenched the two films, and PET-MAD relaxed them, and then, with every mass set to 25 u, melted the middle of the stack at 5000 K, held it at 3200 K for 4.5 ps, cooled it to 1400 K in 9 ps and then to 100 K, and relaxed it. r²SCAN at 500 eV (PAW, Γ point, dipole correction) then relaxed it for up to 12 steps, towards 0.12 eV/Å. Atoms tagged 0 stayed where the potentials put them, and those tagged 2 moved as one body. The undoped stacks' and crystalline oxides' values were calculated beforehand in the DFT code, with the same PAW files. A threshold shift is the vacuum step of a blank, which is the same stack with a layer of HfO₂, less this stack's.", "check_against_measurements": "This method missed its check: for six elements, differences between mean shifts were 0.32 V off, where 0.25 was allowed and predicting no change gives 0.44. That supports a large change's direction, and not its size. The other quantities are unchecked. Measured with Sr alone, in other stacks: the most negative of five caps of unknown dose (Kirsch et al., Applied Physics Letters, 2008), whose shifts were 0.25 to 0.6 V in size (Sivasubramani et al., VLSI Symposium 2007). No measured shift was compared for Te.", "limits": "There is no silicon channel, gate metal or fixed charge, and the layer was put at the interface by hand. The potentials have no explicit long-range electrostatics. PET-MAD's energies favour large dipoles more than r²SCAN's do, so it probably exaggerates differences between layers. The slab's free faces can set its gap. The melt's height is fixed by an assumed volume for each oxide, which the added thickness mostly repeats.", "note": "This is one small glass. Its step scatters from glass to glass by 0.6 to 1.2 V, depending on the layer, so only the mean of many is a prediction. A state's shares are as the DFT code divides it among the atoms, and another division would give other shares.", "zero_of_the_shifts": "The blank only adds HfO₂ to HfO₂, which should shift nothing, yet its vacuum step lies 0.26 ± 0.05 V from that of the stack with no layer, for an unknown cause. So the zero of these shifts is unsure by about that much, and those from the blank were mostly more negative than the measured ones.", "threshold_shift_of_all_cells_V": {"mean": -1.175, "standard_error": 0.09, "cells": 128, "mean_from_the_stack_with_no_layer": -0.911}, "r2SCAN": {"vacuum_step_hafnia_less_silica_eV": -1.316, "slab_gap_eV": 2.776, "highest_filled_state_shares": {"O": 0.95, "Si": 0.04, "Hf": 0.0, "Sr": 0.01, "Te": 0.0}, "lowest_empty_state_shares": {"O": 0.45, "Si": 0.01, "Hf": 0.04, "Sr": 0.06, "Te": 0.45}, "threshold_shift_V": 0.52, "largest_force_left_eV_per_angstrom": 0.114, "dopants": {"Sr": {"effective_coordination_number": 4.85, "oxygen_bond_angstrom": 2.522, "share_of_its_oxygens_on_Si": 0.71, "share_of_its_oxygens_on_Hf": 0.29}, "Te": {"effective_coordination_number": 3.34, "oxygen_bond_angstrom": 1.922, "share_of_its_oxygens_on_Si": 0.14, "share_of_its_oxygens_on_Hf": 0.71}}, "Si_O_Si_bridges": 42, "oxygens_on_one_Si": 12, "O_O_bonds": 0}, "structure_from_the_learned_potentials": {"cell_angstrom": [10.5, 10.5, 29.0], "elements": "O Si O O Si O O O Si O O O Si Si O O Si O O Si Si Si O O O O O O O Si Si O O Si O Si Si O Si O O O O O O O Si O O Si O Si O Si O Si O O O Si O O O Si O O Si Si O O O O O O Hf O O Hf O Hf O Hf O O Hf O O O O O O Hf O O Hf Hf O O Hf O Hf O O O O O O Hf Hf Hf O Hf O Hf Hf O Hf O O O O Hf O O O Hf Hf O O Hf O O O Hf O O Hf O O O Hf O O O Sr O Sr Sr O Te Te Sr O Sr O O O O Sr O O O", "tags": "111010011110011110000000011011011100110100001000111110100110100100001011222122221211212122112121111122112111112221121122112212211222121112221221111111111111111111", "positions_angstrom": [[0.177, 8.47, 12.304], [9.529, 9.619, 11.941], [5.955, 6.153, 9.057], [5.727, 4.44, 7.245], [4.219, 8.152, 11.697], [9.86, 3.636, 5.845], [4.069, 10.345, 7.584], [7.55, 7.832, 10.365], [0.729, 1.611, 11.777], [6.892, 3.928, 9.683], [5.325, 7.578, 12.65], [3.89, 1.062, 5.241], [5.192, 7.603, 6.029], [7.312, 2.555, 13.184], [0.987, 4.7, 10.043], [3.195, 5.784, 9.072], [1.582, 5.956, 9.188], [2.062, 2.992, 5.594], [9.553, 6.292, 6.003], [6.739, 4.906, 8.402], [4.602, 10.347, 6.038], [10.162, 10.208, 6.471], [0.714, 2.523, 7.781], [4.682, 3.587, 5.157], [3.867, 2.398, 7.5], [2.929, 8.665, 15.178], [2.238, 1.116, 12.221], [0.279, 1.008, 5.674], [8.916, 2.291, 9.195], [8.454, 8.587, 9.328], [3.622, 2.554, 5.88], [1.099, 7.215, 10.079], [6.229, 1.417, 13.556], [9.067, 7.571, 16.339], [6.201, 0.14, 6.206], [4.479, 6.776, 8.873], [1.418, 8.18, 11.282], [0.61, 1.499, 10.186], [4.22, 1.172, 8.526], [3.146, 1.092, 9.751], [7.399, 4.626, 5.269], [4.439, 8.884, 5.331], [8.222, 4.952, 7.716], [5.248, 6.187, 5.234], [5.63, 1.244, 9.227], [1.017, 6.368, 7.71], [5.783, 4.693, 5.652], [9.318, 7.638, 8.339], [0.227, 5.725, 12.531], [0.139, 4.568, 11.466], [1.821, 9.582, 10.617], [2.913, 0.192, 11.037], [8.158, 9.381, 12.688], [8.778, 4.847, 6.169], [8.673, 2.133, 14.103], [7.301, 9.563, 6.709], [8.658, 9.953, 5.93], [0.513, 3.138, 12.204], [2.69, 7.686, 12.188], [10.303, 7.266, 7.094], [7.731, 2.264, 11.582], [10.142, 0.188, 8.025], [4.367, 7.405, 7.4], [8.176, 3.196, 10.312], [7.586, 9.566, 8.311], [0.325, 8.695, 6.441], [10.347, 1.604, 8.792], [0.586, 2.57, 6.166], [10.207, 0.536, 12.436], [6.732, 8.081, 6.306], [9.318, 9.647, 10.312], [4.347, 7.848, 10.095], [8.806, 9.474, 21.829], [5.307, 6.751, 22.028], [1.807, 8.226, 23.414], [6.963, 8.141, 19.504], [3.548, 1.83, 23.837], [0.053, 0.389, 22.307], [5.3, 4.222, 21.831], [0.053, 5.638, 22.314], [0.008, 2.818, 20.002], [5.309, 8.225, 23.418], [3.568, 5.372, 20.135], [1.801, 5.274, 18.238], [7.054, 0.387, 22.315], [4.834, 8.028, 17.535], [7.052, 1.827, 23.843], [8.752, 0.202, 18.277], [0.057, 9.521, 23.781], [1.804, 6.751, 22.026], [9.074, 8.023, 17.956], [8.806, 4.034, 19.767], [1.803, 1.502, 22.022], [5.382, 0.182, 18.205], [8.801, 2.974, 23.418], [1.821, 9.209, 19.65], [3.646, 8.059, 19.822], [5.353, 5.492, 18.21], [7.024, 1.434, 18.5], [7.041, 5.388, 20.17], [1.801, 2.973, 23.415], [7.06, 9.521, 23.791], [9.503, 8.68, 15.285], [1.705, 0.034, 18.089], [3.556, 7.081, 23.837], [3.517, 1.478, 16.296], [3.604, 2.862, 19.875], [5.308, 4.025, 19.694], [0.068, 1.402, 18.52], [3.452, 6.544, 18.405], [0.053, 1.826, 23.839], [3.554, 5.638, 22.312], [8.806, 6.752, 22.027], [3.566, 1.456, 18.279], [1.814, 3.903, 19.736], [8.803, 1.504, 22.025], [0.162, 6.575, 18.496], [10.269, 6.458, 16.388], [3.559, 9.523, 23.789], [0.058, 7.079, 23.842], [8.868, 2.746, 18.097], [8.827, 9.275, 19.681], [5.312, 9.472, 21.832], [5.304, 1.5, 22.029], [7.065, 2.852, 19.935], [8.808, 8.225, 23.415], [7.054, 5.637, 22.316], [0.065, 5.341, 20.177], [1.807, 7.789, 18.127], [3.554, 0.388, 22.312], [7.044, 4.269, 23.792], [1.81, 9.472, 21.828], [1.75, 2.539, 18.208], [5.301, 2.975, 23.417], [7.042, 0.1, 20.193], [0.049, 8.083, 19.942], [5.248, 9.338, 19.69], [8.795, 4.224, 21.834], [7.058, 7.077, 23.843], [1.801, 4.222, 21.832], [7.079, 6.547, 18.305], [0.046, 4.269, 23.788], [3.55, 4.272, 23.789], [5.337, 2.725, 18.04], [7.716, 10.266, 14.81], [6.857, 4.045, 13.54], [7.406, 6.39, 12.21], [1.07, 6.977, 14.379], [7.306, 1.79, 16.345], [4.501, 7.754, 15.633], [8.896, 2.827, 15.96], [6.544, 0.019, 10.937], [8.772, 5.448, 18.323], [5.17, 2.888, 15.422], [3.526, 0.105, 20.08], [0.064, 0.096, 20.143], [7.515, 7.014, 16.295], [3.582, 6.177, 16.098], [1.718, 0.208, 15.531], [10.235, 1.527, 16.271], [4.179, 9.847, 11.671], [9.066, 4.41, 10.954]]}, "structure_after_r2SCAN": {"cell_angstrom": [10.5, 10.5, 29.0], "elements": "O Si O O Si O O O Si O O O Si Si O O Si O O Si Si Si O O O O O O O Si Si O O Si O Si Si O Si O O O O O O O Si O O Si O Si O Si O Si O O O Si O O O Si O O Si Si O O O O O O Hf O O Hf O Hf O Hf O O Hf O O O O O O Hf O O Hf Hf O O Hf O Hf O O O O O O Hf Hf Hf O Hf O Hf Hf O Hf O O O O Hf O O O Hf Hf O O Hf O O O Hf O O Hf O O O Hf O O O Sr O Sr Sr O Te Te Sr O Sr O O O O Sr O O O", "tags": "111010011110011110000000011011011100110100001000111110100110100100001011222122221211212122112121111122112111112221121122112212211222121112221221111111111111111111", "positions_angstrom": [[0.157, 8.473, 12.279], [9.499, 9.621, 11.958], [5.952, 6.151, 9.055], [5.727, 4.44, 7.245], [4.178, 8.161, 11.662], [9.86, 3.636, 5.845], [4.069, 10.345, 7.584], [7.531, 7.843, 10.355], [0.706, 1.613, 11.78], [6.889, 3.933, 9.67], [5.238, 7.577, 12.671], [3.89, 1.062, 5.241], [5.192, 7.603, 6.029], [7.236, 2.615, 12.94], [1.008, 4.694, 10.041], [3.189, 5.806, 9.101], [1.572, 5.958, 9.185], [2.062, 2.992, 5.594], [9.553, 6.292, 6.003], [6.739, 4.906, 8.402], [4.602, 10.347, 6.038], [10.162, 10.208, 6.471], [0.714, 2.523, 7.781], [4.682, 3.587, 5.157], [3.867, 2.398, 7.5], [3.007, 9.048, 14.798], [2.215, 1.101, 12.21], [0.279, 1.008, 5.674], [8.92, 2.325, 9.085], [8.456, 8.59, 9.327], [3.622, 2.554, 5.88], [1.044, 7.219, 10.049], [6.167, 1.481, 13.34], [9.109, 7.988, 15.937], [6.201, 0.14, 6.206], [4.479, 6.776, 8.873], [1.37, 8.195, 11.234], [0.57, 1.501, 10.198], [4.22, 1.172, 8.526], [3.137, 1.106, 9.744], [7.399, 4.626, 5.269], [4.439, 8.884, 5.331], [8.222, 4.952, 7.716], [5.248, 6.187, 5.234], [5.628, 1.248, 9.217], [1.017, 6.368, 7.71], [5.783, 4.693, 5.652], [9.318, 7.638, 8.339], [0.257, 5.72, 12.52], [0.154, 4.564, 11.458], [1.807, 9.59, 10.578], [2.895, 0.196, 11.017], [8.11, 9.406, 12.677], [8.778, 4.847, 6.169], [8.626, 2.32, 13.819], [7.301, 9.563, 6.709], [8.658, 9.953, 5.93], [0.558, 3.144, 12.207], [2.657, 7.668, 12.106], [10.303, 7.266, 7.094], [7.729, 2.202, 11.409], [10.142, 0.188, 8.025], [4.367, 7.405, 7.4], [8.198, 3.2, 10.223], [7.586, 9.566, 8.311], [0.325, 8.695, 6.441], [10.347, 1.604, 8.792], [0.586, 2.57, 6.166], [10.202, 0.535, 12.458], [6.732, 8.081, 6.306], [9.311, 9.646, 10.321], [4.381, 7.87, 10.077], [8.729, 9.817, 21.37], [5.229, 7.094, 21.569], [1.73, 8.568, 22.955], [6.92, 8.48, 19.094], [3.471, 2.172, 23.379], [-0.024, 0.732, 21.849], [5.222, 4.564, 21.372], [-0.024, 5.98, 21.856], [-0.072, 3.171, 19.565], [5.231, 8.567, 22.959], [3.502, 5.72, 19.67], [1.751, 5.623, 17.769], [6.977, 0.73, 21.856], [4.91, 8.338, 17.177], [6.975, 2.17, 23.384], [8.646, 0.528, 17.8], [-0.021, 9.863, 23.322], [1.727, 7.093, 21.567], [9.019, 8.345, 17.572], [8.717, 4.395, 19.313], [1.726, 1.844, 21.563], [5.323, 0.498, 17.725], [8.723, 3.316, 22.96], [1.751, 9.54, 19.209], [3.57, 8.395, 19.374], [5.305, 5.815, 17.742], [6.923, 1.787, 18.075], [6.966, 5.755, 19.704], [1.724, 3.316, 22.956], [6.982, 9.863, 23.332], [9.707, 9.195, 15.091], [1.6, 0.37, 17.674], [3.479, 7.424, 23.379], [3.362, 1.721, 15.882], [3.513, 3.206, 19.44], [5.221, 4.365, 19.234], [-0.012, 1.757, 18.091], [3.412, 6.895, 17.957], [-0.024, 2.169, 23.38], [3.477, 5.981, 21.854], [8.728, 7.094, 21.568], [3.453, 1.77, 17.84], [1.743, 4.248, 19.28], [8.726, 1.847, 21.567], [0.107, 6.921, 18.085], [10.209, 6.788, 15.988], [3.481, 9.866, 23.33], [-0.02, 7.421, 23.383], [8.786, 3.093, 17.679], [8.757, 9.63, 19.24], [5.234, 9.814, 21.374], [5.227, 1.843, 21.57], [6.975, 3.213, 19.495], [8.73, 8.567, 22.957], [6.976, 5.979, 21.857], [-0.01, 5.681, 19.72], [1.749, 8.131, 17.668], [3.476, 0.73, 21.853], [6.967, 4.612, 23.333], [1.733, 9.815, 21.369], [1.667, 2.889, 17.768], [5.223, 3.318, 22.958], [6.961, 0.449, 19.736], [-0.001, 8.422, 19.521], [5.187, 9.662, 19.216], [8.718, 4.566, 21.375], [6.981, 7.42, 23.384], [1.724, 4.565, 21.373], [7.009, 6.923, 17.85], [-0.031, 4.612, 23.33], [3.472, 4.615, 23.33], [5.22, 3.041, 17.606], [7.691, 10.514, 14.744], [6.755, 4.117, 13.214], [7.408, 6.453, 12.237], [1.361, 6.987, 14.284], [7.214, 2.2, 15.967], [4.58, 8.181, 15.228], [8.829, 3.179, 15.577], [6.529, -0.017, 10.898], [8.684, 5.79, 17.853], [5.028, 3.09, 15.008], [3.461, 0.434, 19.614], [-0.036, 0.44, 19.697], [7.535, 7.517, 15.786], [3.62, 6.611, 15.653], [1.506, 0.395, 15.121], [10.184, 1.917, 15.903], [4.152, 9.844, 11.652], [9.096, 4.371, 10.926]]}, "run_times": ["melt and quench of 2 cells with the learned potential PET-MAD, 64 runs (162 atoms): 2,706 to 5,179 s each on 4 vCPUs (AMD EPYC, Intel Xeon).", "r²SCAN relaxation, 128 runs (162 atoms): 121 to 1,333 s each on 16 vCPUs (AMD EPYC, Intel Xeon).", "HSE06 single point, 4 runs (162 atoms): 609 to 1,243 s each on 16 vCPUs (AMD EPYC, Intel Xeon)."]}